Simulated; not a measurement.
{"formula": "Ca2VN3", "space_group": "C2/c", "property": "large polarons", "method": {"name": "r²SCAN, by Fröhlich's model and Feynman's solution of it, from the band masses, the Born charges and the vibrations at Γ", "program": "dft", "known_error": "In our tests on six simple semiconductors and halides, the electrons' coupling lay within 20% of the value that follows from measurements in five (listed by Devreese, arXiv:cond-mat/0004497) and was half of it in CuCl (whose measured phonon we took from memory), and holes, edges of d or f bands and compounds of Pb, Bi or Po weren't tested."}, "notes": ["Masses are in electron masses, at the polar phonons' energy from each band edge, and α is the Fröhlich coupling. The model leaves out short-range forces, which can trap a carrier whatever its α.", "Here k is in the reciprocal vectors of the cell that is given.", "The remaining notes are on the crystal's structure and ground state.", "The gap in r²SCAN is typically 20 to 30% too narrow, by our tests."], "values": {"electron_frohlich_coupling": null, "electron_polaron_binding_meV": null, "electron_polaron_mass_m_e": null, "hole_frohlich_coupling": 1.74, "hole_polaron_binding_meV": 113, "hole_polaron_mass_m_e": 2.1, "mean_longitudinal_polar_phonon_meV": 63}, "structure": {"cell": {"a": 5.579, "b": 10.386, "c": 11.581, "beta": 92.18}, "sites": [["Ca", "8f", 0.2287, 0.1127, 0.4229], ["Ca", "8f", 0.2409, 0.2029, 0.8526], ["V", "8f", 0.2338, 0.4999, 0.8378], ["N", "4e", 0, 0.0061, 0.25], ["N", "4e", 0, 0.5879, 0.25], ["N", "8f", 0.1777, 0.3371, 0.371], ["N", "8f", 0.2163, 0.0924, 0.0381]], "relaxed_in": "r²SCAN", "starting_structure": "a measured one from the Crystallography Open Database"}, "ground_state": {"method": "r²SCAN", "program": "dft", "energy_above_hull_meV_per_atom": 0, "magnetic_order": "none"}, "notes_on_the_results": {"notes": ["ε∞ is 6.32 and ε₀ is 16.6, and 1/ε∞ − 1/ε₀, as a mean over directions, is 0.0975. The longitudinal polar modes that screen most lie between 28 and 112 meV. One mean stands for them only roughly.", "Electrons, at Γ: by our interpolation, one of their bands is flat, or curves the other way, in some direction, so no mass is given, and the model isn't applied.", "Holes, at a point near k = (0.12, 1, 0.12): the conductivity mass is 1.4, and α uses ⟨√m⟩² = 1.4. Summed over the polar modes, α is 1.74, and with a mean phonon of 63 meV the length √(ħ/2mω) is 6.7 Å. The polaron is bound by 113 meV, and its mass is 2.1. By direction and band, the masses run from about 0.76 to 3.9 or more, so one mass stands for them only roughly. Another valley at a point near k = (0.12, 0.01, −0.02), 0.07 eV further from the gap, is left out.", "Each band within 0.12 eV of an edge is calculated out to 0.4 Å⁻¹ from it, and interpolated smoothly between the calculated directions. The conductivity mass is from the carriers' mean squared speed in those bands, by Boltzmann's weights. Their kT is set to two fifths of the phonons' energy, so that a parabolic band's current would be carried at that energy.", "For the coupling and the range of masses, a band is taken as a parabola in each direction, which understates α and the polaron's mass where it flattens further out. Where it doesn't reach the phonons' energy, the parabola is fitted where it comes nearest to that, and is rough. In the coupling, a split-off band counts by its Boltzmann factor at 300 K, or is left out if it's over 0.04 eV away and flat in some direction. A polaron's mass is the conductivity mass times the factor that Feynman's whole solution gives for the ellipsoid that best fits its band."]}, "run_times": {"this_property": ["r²SCAN DFPT Γ-point phonons, permittivity and Born charges with their ground state (24 atoms, 50 k-points, further k-points of its own for the field's response): 75 s on 16 vCPUs (AMD EPYC).", "r²SCAN single point with band energies, 2 runs (24 atoms, 30 k-points): 18 s (bands at 105 k-points) and 32 s (bands at 196 k-points) on 16 vCPUs (AMD EPYC).", "r²SCAN single point with band energies, 3 runs (24 atoms, 30 k-points, bands at 15 k-points): 22 to 23 s each on 4 vCPUs (AMD EPYC), summing to 67 s.", "r²SCAN single point with band energies (24 atoms, 30 k-points, bands at 169 k-points): 4.1 min on 4 vCPUs (Intel Xeon).", "Together these used 54 vCPU-minutes."]}}